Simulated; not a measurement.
{"formula": "IrInGe", "space_group": "Pnma", "property": "Mössbauer parameters", "of": {"nucleus": "193Ir"}, "method": {"name": "r²SCAN", "program": "dft", "known_error": "These runs use's own PAW data, which differ from the ground state's."}, "notes": ["Spin–orbit coupling is left out, which can move the gradients at and beside Ir and In. In our tests it moved some heavy elements' by next to nothing, and Bi's in Bi₂Se₃ by over half."], "caution": "The crystal's structure or ground state is in some doubt; see the notes after the results.", "structure": {"cell": {"a": 6.739, "b": 3.814, "c": 8.139}, "sites": [["Ir", "4c", 0.2227, 0.25, 0.1376], ["In", "4c", 0.4613, 0.25, 0.8426], ["Ge", "4c", 0.3567, 0.25, 0.4403]], "relaxed_in": "r²SCAN", "starting_structure": "a calculated one from the Alexandria database"}, "values": {"sites": {"Ir": {"isomer_shift_mm_per_s": 0.07, "quadrupole_splitting_mm_per_s": -2.25, "Vzz_1e21_V_per_m2": -14.0, "asymmetry": 0.5, "Vzz_axis": "at 50° to its shortest bond (to Ge)"}}}, "ground_state": {"method": "r²SCAN", "program": "dft", "energy_above_hull_meV_per_atom": 56, "magnetic_order": "none"}, "notes_on_the_results": {"notes": ["The parameters are for atoms at rest. Velocities are for the γ ray of 73 keV. The splitting has the sign of eQVzz, for the ground level's tabulated quadrupole moment Q of +751 mb (Stone, IAEA, INDC(NDS)-0833, 2021).", "By Löwdin's projections in the DFT code, Ir's d orbitals hold 8.14 electrons, and dxy + dx²−y² − (dxz + dyz)/2 − dz² is +0.06, with z along the axis of Vzz. These counts move charge from anions to cations, so they compare only between sites with like neighbours, and to about 0.03 electron. A positive imbalance makes Vzz more positive, but uneven p orbitals, which aren't counted, often outweigh it.", "The isomer shift is against Ir metal, from the density at the nucleus by a straight line that is fitted to the measured shifts of 7 sites. So few sites make the known error itself unsure, and five of them are complex ions, which we calculated in salts of our own choice.", "The remaining notes are on the crystal's structure and ground state.", "Another structure of this formula, one built by analogy with a form of PtInGe, in space group P4/nmm, lies 26 meV per atom below the crystal."]}, "run_times": {"this_property": ["r²SCAN single point with electric field gradients (12 atoms, 910 k-points): 47 s on 4 vCPUs (Intel Xeon).", "r²SCAN single point with electric field gradients on a coarser k-mesh as a check (12 atoms, 420 k-points): 42 s on 4 vCPUs (Intel Xeon).", "r²SCAN single point (12 atoms, 420 k-points): 75 s on 4 vCPUs (Intel Xeon).", "Together these used 11 vCPU-minutes."]}}